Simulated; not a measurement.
{"formula": "SrY2Te4", "space_group": "Pnma", "property": "effective masses", "method": {"name": "r²SCAN+rVV10 without spin–orbit coupling or phonons, as the bare bands' conductivity masses, averaged over each edge's carriers at 300 K", "program": "The DFT code and BoltzTraP2 26.3.1", "known_error": "In our tests against HSE06 with spin–orbit coupling, r²SCAN's mean masses were 8% off for the electrons of 12 semiconductors and 13% off for the holes of nine, which were mostly too light."}, "notes": ["A carrier's mass is the harmonic mean over directions.", "The distance to the next band is the least at one k-point, among the states within 0.1 eV of the edge.", "Spin–orbit coupling on its heavy atoms can change the masses markedly.", "The remaining notes are on the crystal's structure and ground state.", "Without spin–orbit coupling, a narrow gap in r²SCAN+rVV10 of a compound of Sb, Te, Hg or Tl can be too wide as well as too narrow.", "With spin–orbit coupling a gap in r²SCAN+rVV10 is usually too narrow, so it needn't be nearer the real one than the gap without."], "caution": "The crystal's structure or ground state is in some doubt; see the notes after the results.", "structure": {"cell": {"a": 13.608, "b": 4.398, "c": 15.959}, "sites": [["Sr", "4c", 0.2405, 0.25, 0.1701], ["Y", "4c", 0.0569, 0.25, 0.3883], ["Y", "4c", 0.0869, 0.25, 0.9063], ["Te", "4c", 0.0957, 0.25, 0.5763], ["Te", "4c", 0.2971, 0.25, 0.8305], ["Te", "4c", 0.371, 0.25, 0.5363], ["Te", "4c", 0.4677, 0.25, 0.2853]], "relaxed_in": "r²SCAN+rVV10", "starting_structure": "a calculated one from the Alexandria database"}, "values": {"electron_mass_mₑ": 0.48, "electron_masses_by_direction_mₑ": {"along b": 0.24, "along c": 0.76, "along a": 1.2}, "electron_density_of_states_mass_mₑ": 0.58, "effective_density_of_conduction_states_at_300_K_per_cm3": 1.1e+19, "conduction_bottom_at": "Γ", "distance_to_the_next_conduction_band_eV": 0.15, "hole_mass_mₑ": 0.55, "hole_masses_by_direction_mₑ": {"along a": 0.27, "along c": 0.88, "along b": 1.6}, "hole_density_of_states_mass_mₑ": 0.88, "effective_density_of_valence_states_at_300_K_per_cm3": 2.1e+19, "valence_top_at": "Γ", "distance_to_the_next_valence_band_eV": 0.08}, "ground_state": {"method": "r²SCAN+rVV10", "program": "dft", "energy_above_hull_meV_per_atom": 0, "magnetic_order": "none"}, "notes_on_the_results": {"notes": ["The remaining notes are on the crystal's structure and ground state.", "The ground state's band edges weren't searched for again with spin–orbit coupling, so its gap with that may be too wide."]}, "run_times": {"this_property": ["r²SCAN+rVV10 single point with band energies, 6 runs (28 atoms, 12 k-points): from 18 s (bands at 20 k-points) to 5.7 min (bands at 320 k-points) on 16 vCPUs (AMD EPYC), summing to 14 min.", "r²SCAN+rVV10 single point with band energies (28 atoms, 12 k-points, bands at 1 k-point): 29 s on 4 vCPUs (AMD EPYC).", "BoltzTraP2, band interpolation and Boltzmann transport (28 atoms, 10 bands, 514 irreducible k-points): 6 s on 4 vCPUs (AMD EPYC).", "Together these used 3.9 vCPU-hours."]}}